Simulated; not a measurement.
{"formula": "Na3BiPu2Te6", "space_group": "C2/m", "property": "orbital make-up of the electronic states", "method": {"name": "r²SCAN+rVV10, with Löwdin's projections of the states", "program": "our DFT code", "known_error": "In our tests on 61 crystals, our DFT code and VASP agreed within 0.05 eV on a centre and 1 point on a share nine times in ten, but another choice of orbitals often changes a share by 10 to 60% of itself, and typically moves a centre by 0.1 eV, or by 0.3 for an early metal's d and 0.7 for a metal's p."}, "notes": ["Our DFT code projects the states on free atoms' orbitals, made orthogonal by Löwdin's method, and our own script averages over energy, so counts and shares are approximate.", "A shell's centre is the mean energy of the middle 80% of its filled states, over all its element's atoms, and its marks are the means around their 10% and 90% points. Its count includes its share of the bonds, so a formally empty shell has one too.", "In reality the 5f states of Pu are much changed by spin–orbit coupling and by correlation, which are left out, so their figures are only a rough guide.", "The shares of the highest filled and the lowest empty state are means over any states that are degenerate with them. Those within 0.3 eV can differ, since a flatter band nearby can outweigh that state.", "The rest of the states lies in shells that aren't named, such as most elements' outer s, or in no orbital, as between the atoms. Most metals' empty p shells aren't projected on, so their neighbours' counts and shares take in part of that weight.", "The d shell of Pu is wide enough to take in part of the neighbours' states, so its weight in the filled states can be too high.", "These states are calculated without spin–orbit coupling, which would split Bi 6p and Te 5p.", "The remaining notes are on the crystal's structure and ground state.", "A partly filled 5f shell has several states in r²SCAN, and a calculation can end in one that is up to 0.1 eV per atom above the lowest, with another gap and another ranking of the magnetic orders.", "With moments on an open 5f shell, the gap in r²SCAN+rVV10 was typically one to two thirds of HSE06's in our tests, both without spin–orbit coupling, which may narrow them.", "r²SCAN+rVV10 can choose the wrong magnetic order, or give one to a crystal that really has none."], "caution": "The crystal's structure or ground state is in some doubt; see the notes after the results.", "structure": {"cell": {"a": 7.786, "b": 13.54, "c": 7.839, "beta": 109.41}, "sites": [["Na", "2a", 0, 0, 0], ["Na", "4g", 0, 0.3361, 0], ["Bi", "2d", 0, 0.5, 0.5], ["Pu", "4h", 0, 0.1669, 0.5], ["Te", "4i", 0.2473, 0, 0.7397], ["Te", "8j", 0.2467, 0.3342, 0.7403]], "relaxed_in": "r²SCAN+rVV10", "starting_structure": "a calculated one from the Alexandria database"}, "values": {"filled_shells": {"Bi 6s": {"electrons_per_atom": 2.0, "centre_eV": -10.57, "lower_mark_eV": -12.2, "upper_mark_eV": -3.9}, "Bi 6p": {"electrons_per_atom": 2.4, "centre_eV": null, "lower_mark_eV": null, "upper_mark_eV": -2.0}, "Pu 6d": {"electrons_per_atom": 2.1, "centre_eV": null, "lower_mark_eV": null, "upper_mark_eV": -1.2}, "Pu 5f": {"electrons_per_atom": 5.3, "centre_eV": -0.66, "lower_mark_eV": -1.6, "upper_mark_eV": -0.1}, "Te 5s": {"electrons_per_atom": 1.7, "centre_eV": -10.33, "lower_mark_eV": -11.0, "upper_mark_eV": -8.8}, "Te 5p": {"electrons_per_atom": 4.6, "centre_eV": -1.87, "lower_mark_eV": -3.4, "upper_mark_eV": -0.8}}, "shares_within_0.3_eV_of_the_valence_band_top_percent": {"Pu 5f": 80, "Te 5p": 17, "Pu 6d": 1, "the rest": 1}, "shares_within_0.3_eV_of_the_conduction_band_bottom_percent": {"Pu 5f": 87, "Te 5p": 8, "Pu 6d": 2, "Bi 6p": 1, "the rest": 1}, "shares_of_the_highest_filled_state_percent": {"Te 5p": 64, "Pu 5f": 30, "Bi 6p": 2, "Pu 6d": 2, "the rest": 2}, "shares_of_the_lowest_empty_state_percent": {"Pu 5f": 91, "Pu 6d": 4, "Te 5p": 3, "Bi 6p": 2, "the rest": 1}}, "ground_state": {"method": "r²SCAN+rVV10", "program": "our DFT code", "energy_above_hull_meV_per_atom": 4, "magnetic_order": "antiferromagnetic"}, "notes_on_the_results": {"notes": ["Part of Bi 6p lies far down, among the s bands, which pull its lower mark down to −8.7 eV, and can pull its centre too, which comes out at −3.67 eV, so neither is given as a value.", "Part of Pu 6d lies far down, among the s bands, which pull its lower mark down to −10.5 eV, and can pull its centre too, which comes out at −3.47 eV, so neither is given as a value.", "Energies are from the valence-band top, and states are counted down to −12 eV, or −17 for Bi 6s, Bi 6p, Pu 6d, Te 5s and Te 5p. A shell may have gaps between its marks, so its centre is a mean and needn't be a level. Weight in a distant band can pull a mark far out, and the centre too.", "The remaining notes are on the crystal's structure and ground state.", "The ground state's moments on plutonium are the spins alone, without the orbital moments that spin–orbit coupling brings. The real moments on plutonium, and their order, may be quite different, or they may vanish.", "In its magnetic order, a distortion strains the crystal by up to 0.3% and shifts atoms by up to 0.01 Å, which is averaged out in the structure that is given.", "The ground state's band edges weren't searched for again with spin–orbit coupling, so its gap with that may be too wide."]}, "run_times": {"this_property": ["Our DFT code, r²SCAN+rVV10 single point with density of states (24 atoms, 48 k-points, 320-point k-mesh for the density of states, spin-polarised): 26 min on 16 vCPUs (Intel Xeon)."]}}